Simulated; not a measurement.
{"formula": "Hg3HfSe2Cl6", "space_group": "P-3m1", "property": "orbital make-up of the electronic states", "method": {"name": "r²SCAN+rVV10, with Löwdin's projections of the states", "program": "our DFT code", "known_error": "In our tests on 61 crystals, our DFT code and VASP agreed within 0.05 eV on a centre and 1 point on a share nine times in ten, but another choice of orbitals often changes a share by 10 to 60% of itself, and typically moves a centre by 0.1 eV, or by 0.3 for an early metal's d and 0.7 for a metal's p."}, "notes": ["Our DFT code projects the states on free atoms' orbitals, made orthogonal by Löwdin's method, and our own script averages over energy, so counts and shares are approximate.", "A shell's centre is the mean energy of the middle 80% of its filled states, over all its element's atoms, and its marks are the means around their 10% and 90% points. Its count includes its share of the bonds, so a formally empty shell has one too.", "Energies are from the valence-band top, and states are counted down to −17 eV. A shell may have gaps between its marks, so its centre is a mean and needn't be a level. Weight in a distant band can pull a mark far out, and the centre too.", "The shares of the highest filled and the lowest empty state are means over any states that are degenerate with them. Those within 0.3 eV can differ, since a flatter band nearby can outweigh that state.", "These states are calculated without spin–orbit coupling, which would split Hf 5d, Hg 5d and Se 4p.", "The remaining notes are on the crystal's structure and ground state.", "The gap of a halide in r²SCAN+rVV10 is typically 25 to 35% too narrow, by our tests."], "caution": "Some of these results are doubtful; see the notes after them.", "structure": {"cell": {"a": 7.589, "c": 6.83}, "sites": [["Hg", "3e", 0.5, 0, 0], ["Hf", "1b", 0, 0, 0.5], ["Se", "2d", "1/3", "2/3", 0.183], ["Cl", "6i", 0.154, 0.846, 0.7023]], "relaxed_in": "r²SCAN+rVV10", "starting_structure": "a calculated one from the Alexandria database"}, "values": {"filled_shells": {"Hg 5d": {"electrons_per_atom": 9.9, "centre_eV": -5.34, "lower_mark_eV": -6.1, "upper_mark_eV": -4.4}, "Hf 5d": {"electrons_per_atom": 2.4, "centre_eV": null, "lower_mark_eV": null, "upper_mark_eV": -1.6}, "Se 4p": {"electrons_per_atom": 4.6, "centre_eV": -1.61, "lower_mark_eV": null, "upper_mark_eV": -0.4}, "Cl 3p": {"electrons_per_atom": 5.5, "centre_eV": -1.69, "lower_mark_eV": -3.5, "upper_mark_eV": -0.4}}, "shares_within_0.3_eV_of_the_valence_band_top_percent": {"Cl 3p": 67, "Se 4p": 18, "Hg 5d": 6, "Hf 5d": 1, "the rest": 8}, "shares_within_0.3_eV_of_the_conduction_band_bottom_percent": {"Se 4p": 30, "Hf 5d": 21, "Cl 3p": 3, "Hg 5d": 3, "the rest": 43}, "shares_of_the_highest_filled_state_percent": {"Cl 3p": 70, "Se 4p": 18, "Hg 5d": 7, "the rest": 6}, "shares_of_the_lowest_empty_state_percent": {"Se 4p": 30, "Hf 5d": 24, "Hg 5d": 3, "Cl 3p": 1, "the rest": 42}}, "ground_state": {"method": "r²SCAN+rVV10", "program": "our DFT code", "energy_above_hull_meV_per_atom": 11, "magnetic_order": "none"}, "notes_on_the_results": {"notes": ["Part of Hf 5d lies far down, among the s bands, which pull its lower mark down to −14.0 eV, and can pull its centre too, which comes out at −3.86 eV, so neither is given as a value.", "Part of Se 4p lies far down, among the s bands, which pull its lower mark down to −5.4 eV, so that isn't given as a value.", "The rest of the states lies in shells that aren't named, such as most elements' outer s, or in no orbital, as between the atoms. At the conduction-band bottom it is so large that the named shells are a poor description. Most metals' empty p shells aren't projected on, so their neighbours' counts and shares take in part of that weight.", "The remaining notes are on the crystal's structure and ground state.", "The crystal lies 11 meV per atom above another structure of this formula, a measured one (COD 1534926) in space group P2_1/c."]}, "run_times": {"this_property": ["Our DFT code, r²SCAN+rVV10 single point with density of states (12 atoms, 4×4×4 k-mesh, 648-point k-mesh for the density of states): 20 s on 16 vCPUs (Intel Xeon)."]}}